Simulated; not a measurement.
{"formula": "SrPdSn2Si", "space_group": "I4mm", "property": "relaxed structure and formation energy", "method": {"name": "r²SCAN", "program": "dft", "known_error": "On alloys and other crystals with few anions or none in our tests, it missed measured formation enthalpies by 0.05 eV per atom and volumes by 1.5% on average. Its competing phases and elements may have used any of our builds. Put on one zero, their energies agreed within 0.13 meV per atom in nine of ten, but about one magnetic run in fifty ended in another state."}, "notes": ["A learned potential took the relaxation's first steps, and DFT finished it. No distortion of lower symmetry was looked for, except any that an order of spins or orbitals brings, so the crystal may be unstable against one.", "The values with spin–orbit coupling rest on a further run, with no atom moved. All the others leave it out.", "The hull is built from a list of measured and predicted phases of these elements, in the same method. Most of those were relaxed by a learned potential and then loosely by DFT, which in a few left the potential's cell as it was.", "In our tests the cohesive energies of 22 transition metals missed by 0.4 eV per atom on average, and a compound carries its elements' errors in proportion.", "The states at the Fermi level are averaged over about 0.1 eV.", "Our list of phases has no other structure of this formula, so none was compared.", "r²SCAN puts grey tin, the reference for Sn, about 0.1 eV per atom too far below white tin, the metal (against the real difference in Mehl et al., arXiv:2010.07168). So a metal's formation energy can be about 0.1 eV too high for each Sn atom, as our fit to measured intermetallics also finds, with a wide scatter. That changes its energy above the hull only where elemental Sn is a competing phase."], "structure": {"cell": {"a": 4.648, "c": 10.865}, "sites": [["Sr", "2a", 0, 0, 0], ["Pd", "2a", 0, 0, 0.3723], ["Sn", "4b", 0, 0.5, 0.2441], ["Si", "2a", 0, 0, 0.5887]], "relaxed_in": "r²SCAN", "before_relaxation": {"source": "a calculated one from the Open Quantum Materials Database", "space_group": "I4mm", "cell": {"a": 4.681, "c": 10.902}, "sites": [["Sr", "2a", 0, 0, 0], ["Pd", "2a", 0, 0, 0.3725], ["Sn", "4b", 0, 0.5, 0.2434], ["Si", "2a", 0, 0, 0.5891]]}}, "values": {"formation_energy_eV_per_atom": -0.546, "energy_above_hull_meV_per_atom": 32, "cohesive_energy_eV_per_atom": 3.96, "band_gap_eV": 0.0, "states_at_fermi_level_per_eV_per_atom": 0.3, "unenhanced_sommerfeld_coefficient_mJ_per_K2_per_mol_of_atoms": 0.72, "density_g_per_cm3": 6.5, "volume_Å3_per_atom": 23.48, "magnetic_order": "none", "formation_energy_with_spin_orbit_eV_per_atom": -0.544, "band_gap_with_spin_orbit_eV": 0.0, "states_at_fermi_level_with_spin_orbit_per_eV_per_atom": 0.3, "dimensions_of_bonding": 3, "is_polar": true, "nearest_neighbours_Å": {"Pd–Si": 2.35, "Pd–Sn": 2.71, "Sr–Si": 3.43}, "neighbours": {"Sr": "4 Si at 3.43 Å, 8 Sn (4 at 3.53 and 4 at 3.62 Å) and 4 Pd at 3.57 Å", "Pd": "1 Si at 2.35 Å, 4 Sn at 2.71 Å and 4 Sr at 3.57 Å", "Sn": "2 Pd at 2.71 Å, 2 Si at 2.87 Å, 4 Sn at 3.29 Å and 4 Sr (2 at 3.53 and 2 at 3.62 Å) [distorted cuboctahedron]", "Si": "1 Pd at 2.35 Å, 4 Sn at 2.87 Å and 4 Sr at 3.43 Å"}, "lowest_mixture_of_other_formulas": [{"formula": "SrSn2", "space_group": "P6_3mc", "share_of_atoms": 0.375, "formation_energy_eV_per_atom": -0.604, "structure_is_by_analogy": true}, {"formula": "SrPd6Si6", "space_group": "Ibam", "share_of_atoms": 0.325, "formation_energy_eV_per_atom": -0.627, "structure_is_from": "the Materials Project"}, {"formula": "SrPdSn3", "space_group": "I4mm", "share_of_atoms": 0.25, "formation_energy_eV_per_atom": -0.591, "structure_is_from": "the Materials Project"}, {"formula": "Si", "share_of_atoms": 0.05}], "energy_above_that_mixture_meV_per_atom": 32}, "notes_on_the_results": {"notes": ["The formation energy is relative to fcc Sr (ferromagnetic in r²SCAN, unlike the real metal; the moments lower that metal by about 8 meV per Sr atom), fcc Pd (ferromagnetic in r²SCAN, unlike the real metal; the moments lower that metal by about 10 meV per Pd atom), grey Sn and diamond Si.", "No moments survive from a start with parallel spins."]}, "run_times": {"relaxation_and_ground_state": ["The learned potential PET-MAD, first guess at the structure, which DFT may not use (5 atoms): 13 s on 4 vCPUs (AMD EPYC).", "r²SCAN single point, 4 runs (5 atoms): from 7 s (75 k-points, spin-polarised) to 14 s (864 k-points) on 4 vCPUs (AMD EPYC), summing to 36 s.", "r²SCAN relaxation (5 atoms, 400 k-points, 7 steps): 23 s on 4 vCPUs (AMD EPYC).", "r²SCAN single point with band energies (5 atoms, 400 k-points, bands at 172 k-points): 22 s on 4 vCPUs (AMD EPYC).", "r²SCAN single point with density of states (5 atoms, 147 k-points, 1,176-point k-mesh for the density of states): 15 s on 4 vCPUs (AMD EPYC).", "r²SCAN+SOC single point with density of states (5 atoms, 147 k-points, 1,176-point k-mesh for the density of states): 14 s on 16 vCPUs (AMD EPYC).", "Together these used 11 vCPU-minutes."]}}